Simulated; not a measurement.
{"formula": "Ce3YS4", "space_group": "Pm-3m", "property": "relaxed structure and formation energy", "method": {"name": "r²SCAN", "program": "dft", "known_error": "On compounds other than oxides and halides in our tests, it missed measured formation enthalpies by 0.06 eV per atom and volumes by 1.6% on average. Its competing phases and elements may have used any of our builds. Put on one zero, their energies agreed within 0.13 meV per atom in nine of ten, but about one magnetic run in fifty ended in another state."}, "notes": ["A learned potential took the relaxation's first steps, and DFT finished it. No distortion of lower symmetry was looked for, except any that an order of spins or orbitals brings, so the crystal may be unstable against one.", "The hull is built from a list of measured and predicted phases of these elements, in the same method. Most of those were relaxed by a learned potential and then loosely by DFT, which in a few left the potential's cell as it was.", "In our tests the cohesive energies of 22 transition metals missed by 0.4 eV per atom on average, and a compound carries its elements' errors in proportion.", "The states at the Fermi level are averaged over about 0.1 eV.", "A label such as S1 counts that element's sites, in the structure's order.", "The formation energy is relative to fcc Ce, hcp Y (ferromagnetic in r²SCAN, unlike the real metal; the moments lower that metal by about 40 meV per Y atom) and orthorhombic S₈.", "r²SCAN leaves the 4f electron of trivalent Ce at the Fermi level, which can make an insulator a metal. A partly filled 4f shell has several states in r²SCAN, and a calculation can end in one that is up to 0.1 eV per atom above the lowest.", "r²SCAN can give a metal moments that are too large, or that the real one lacks, and can choose the wrong order.", "The moment on Ce is the spin alone, without the orbital moment, which opposes the spin and is usually larger."], "caution": "Some of these results are doubtful; see the notes after them.", "values": {"formation_energy_eV_per_atom": -2.311, "energy_above_hull_meV_per_atom": 22, "cohesive_energy_eV_per_atom": 5.79, "band_gap_eV": 0.0, "states_at_fermi_level_per_eV_per_atom": 0.83, "unenhanced_sommerfeld_coefficient_mJ_per_K2_per_mol_of_atoms": 1.97, "density_g_per_cm3": 5.61, "volume_Å3_per_atom": 23.58, "magnetic_order": "antiferromagnetic", "kind_of_order_is_decided_in_this_method": false, "net_moment_μB_per_formula_unit": 0.0, "dimensions_of_bonding": 3, "is_polar": false, "nearest_neighbours_Å": {"Ce–S": 2.87, "Y–S": 2.87}, "neighbours": {"Ce": "6 S at 2.87 Å [CeS₆ octahedron]", "Y": "6 S at 2.87 Å [YS₆ octahedron]", "S1": "6 Ce at 2.87 Å", "S2": "4 Ce at 2.87 Å and 2 Y at 2.87 Å"}, "lowest_mixture_of_other_formulas": [{"formula": "CeS", "space_group": "Fm-3m", "share_of_atoms": 0.5, "formation_energy_eV_per_atom": -2.349, "structure_is_from": "the Materials Project"}, {"formula": "CeYS2", "space_group": "R-3m", "share_of_atoms": 0.5, "formation_energy_eV_per_atom": -2.317, "structure_is_by_analogy": true}], "energy_above_that_mixture_meV_per_atom": 22}, "structure": {"cell": {"a": 5.735}, "sites": [["Ce", "3c", 0, 0.5, 0.5], ["Y", "1a", 0, 0, 0], ["S", "1b", 0.5, 0.5, 0.5], ["S", "3d", 0.5, 0, 0]], "relaxed_in": "r²SCAN", "before_relaxation": {"source": "a calculated one from the Alexandria database", "space_group": "Pm-3m", "cell": {"a": 5.637}, "sites": [["Ce", "3c", 0, 0.5, 0.5], ["Y", "1a", 0, 0, 0], ["S", "1b", 0.5, 0.5, 0.5], ["S", "3d", 0.5, 0, 0]]}}, "notes_on_the_results": {"notes": ["Through its 6 S, Ce shares edges with 8 Ce and 4 Y, and corners with 6 Ce (Ce–S–Ce 180°). Through its 6 S, Y shares edges with 12 Ce, and corners with 6 Y (Y–S–Y 180°).", "Another structure of this formula, one built by analogy with a form of Sm₃YS₄, in space group C2/m, lies 19 meV per atom below the crystal. That structure has a formation energy of −2.330 eV per atom and 23.5 Å³ per atom, and is listed with 8 atoms in its primitive cell. On its own mesh of k-points, that structure's gap is zero in r²SCAN (a full calculation may find another magnetic order, and a gap that differs by about 1 eV).", "The magnetic order is undecided, since the lowest states are too close to rank with confidence."]}, "run_times": {"relaxation_and_ground_state": ["The learned potential PET-MAD, first guess at the structure, which DFT may not use (8 atoms): 21 s on 4 vCPUs (Intel Xeon).", "r²SCAN single point, 14 runs (8 atoms, spin-polarised): from 20 s (54 k-points) to 5.0 min (5×5×5 k-mesh, light settings) on 4 vCPUs (Intel Xeon), summing to 25 min.", "r²SCAN single point, 5 runs (16 atoms, spin-polarised): from 10 s to 66 s (both of those: 128 k-points, light settings) on 16 vCPUs, summing to 3.4 min.", "r²SCAN relaxation, 6 runs (spin-polarised): from 39 s (16 atoms, 100 k-points, 4 steps) to 2.2 min (8 atoms, 500 k-points, 4 steps) on 16 vCPUs, summing to 8.2 min.", "r²SCAN single point (8 atoms, 256 k-points, light settings): 9 s on 4 vCPUs (Intel Xeon).", "r²SCAN single point with band energies (16 atoms, 216 k-points, bands at 65 k-points, spin-polarised): 3.3 min on 16 vCPUs (Intel Xeon).", "Together these used 5.7 vCPU-hours."]}}